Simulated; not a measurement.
{"material": "amorphous SiO₂/largely crystalline HfO₂ with an oxide layer of 75% Lu and 25% Sc", "family": "dipole layers between amorphous silica and largely crystalline hafnia", "design": {"dopant": "Sc", "codopant": "Lu", "share": 75}, "added_cations_1e14_per_cm2": {"Lu": 5.44, "Sc": 1.81}, "method": "Learned potentials made this structure. NEP89 quenched the two films, and PET-MAD relaxed them, and then, with every mass set to 25 u, melted the middle of the stack at 5000 K, held it at 3200 K for 4.5 ps, cooled it to 1400 K in 9 ps and then to 100 K, and relaxed it. r²SCAN at 500 eV (PAW, Γ point, dipole correction) then relaxed it for up to 12 steps, towards 0.12 eV/Å. Atoms tagged 0 stayed where the potentials put them, and those tagged 2 moved as one body. The undoped stacks' and crystalline oxides' values were calculated beforehand in the DFT code, with the same PAW files. A threshold shift is the vacuum step of a blank, which is the same stack with a layer of HfO₂, less this stack's.", "check_against_measurements": "This method missed its check: for six elements, differences between mean shifts were 0.32 V off, where 0.25 was allowed and predicting no change gives 0.44. That supports a large change's direction, and not its size. The other quantities are unchecked. No measured shift was compared for Lu. Measured with Sc alone, in other stacks: −0.05 V for a whole film of its oxide, with fixed charge taken out (Adachi et al., ECS Transactions 11(4), 157, 2007).", "limits": "There is no silicon channel, gate metal or fixed charge, and the layer was put at the interface by hand. The potentials have no explicit long-range electrostatics. PET-MAD's energies favour large dipoles more than r²SCAN's do, so it probably exaggerates differences between layers. The slab's free faces can set its gap. The melt's height is fixed by an assumed volume for each oxide, which the added thickness mostly repeats.", "note": "This is one small glass. Its step scatters from glass to glass by 0.6 to 1.2 V, depending on the layer, so only the mean of many is a prediction. A state's shares are as the DFT code divides it among the atoms, and another division would give other shares.", "zero_of_the_shifts": "The blank only adds HfO₂ to HfO₂, which should shift nothing, yet its vacuum step lies 0.26 ± 0.05 V from that of the stack with no layer, for an unknown cause. So the zero of these shifts is unsure by about that much, and those from the blank were mostly more negative than the measured ones. This layer's mean shift is negative from the blank and positive from the stack with no layer, so the calculation doesn't show which way it moves a threshold.", "threshold_shift_of_all_cells_V": {"mean": -0.256, "standard_error": 0.078, "cells": 124, "mean_from_the_stack_with_no_layer": 0.012}, "r2SCAN": {"vacuum_step_hafnia_less_silica_eV": -1.49, "slab_gap_eV": 4.4, "highest_filled_state_shares": {"Si": 0.0, "O": 0.95, "Hf": 0.04, "Lu": 0.01, "Sc": 0.0}, "lowest_empty_state_shares": {"Si": 0.04, "O": 0.49, "Hf": 0.32, "Lu": 0.08, "Sc": 0.06}, "threshold_shift_V": -0.204, "largest_force_left_eV_per_angstrom": 0.092, "dopants": {"Lu": {"effective_coordination_number": 5.32, "oxygen_bond_angstrom": 2.219, "share_of_its_oxygens_on_Si": 0.32, "share_of_its_oxygens_on_Hf": 0.82}, "Sc": {"effective_coordination_number": 3.74, "oxygen_bond_angstrom": 2.008, "share_of_its_oxygens_on_Si": 0.78, "share_of_its_oxygens_on_Hf": 0.33}}, "Si_O_Si_bridges": 40, "oxygens_on_one_Si": 16, "O_O_bonds": 0}, "structure_from_the_learned_potentials": {"cell_angstrom": [10.5, 10.5, 29.0], "elements": "Si O O O O O Si O O O O O Si Si O Si O O O Si O O O Si O Si Si Si O O Si Si O Si Si Si O O O Si Si O Si O O Si O O O O O Si O Si O O O O Si O Si O Si O O O O O O O O O O O O O O O Hf Hf O O O O O Hf Hf Hf Hf O O O O O O O Hf O Hf Hf O Hf O Hf Hf O O O O O Hf O O O O O O Hf O O O Hf O O Hf Hf O Hf O O Hf O Hf Hf O Hf O O O O O O Hf Hf O O O Lu O Lu Sc Lu O O Lu O O O O Lu Sc O Lu O", "tags": "11011111001111111000010010000111011000100000100000101010101000101110011111122212122121211121221121222221222111211212211212111112221221221112221111111111111111111111", "positions_angstrom": [[10.353, 8.667, 12.218], [5.357, 7.382, 14.535], [5.498, 1.942, 7.841], [7.717, 6.612, 13.372], [9.339, 7.827, 11.328], [3.691, 7.595, 10.152], [2.483, 6.776, 9.474], [1.015, 3.533, 14.818], [8.62, 5.064, 6.741], [3.021, 6.167, 8.047], [2.577, 10.38, 13.802], [8.295, 4.032, 11.824], [4.996, 8.313, 10.77], [4.508, 2.363, 11.33], [5.799, 7.328, 11.79], [5.181, 3.555, 19.869], [2.68, 5.654, 13.065], [2.45, 4.68, 5.838], [6.457, 4.384, 8.07], [3.416, 8.642, 6.302], [3.221, 0.674, 7.481], [8.228, 5.855, 9.303], [1.993, 8.897, 7.098], [6.089, 3.212, 7.019], [0.532, 2.028, 12.862], [8.752, 9.887, 7.363], [2.376, 6.126, 6.533], [6.188, 8.374, 7.853], [5.011, 3.895, 6.015], [3.993, 1.685, 9.964], [1.434, 6.169, 12.102], [6.097, 6.723, 13.287], [9.232, 0.253, 6.064], [7.527, 2.68, 12.296], [10.168, 1.224, 11.731], [0.744, 7.982, 7.625], [3.233, 3.182, 7.834], [9.786, 8.64, 7.536], [1.153, 7.663, 9.156], [7.53, 5.58, 7.857], [8.826, 3.444, 6.642], [0.48, 1.343, 7.681], [0.002, 1.269, 6.122], [3.533, 9.895, 5.272], [1.926, 5.755, 10.602], [3.462, 3.5, 6.234], [7.404, 2.807, 6.171], [4.726, 8.61, 7.236], [8.807, 0.345, 8.683], [3.287, 2.171, 5.328], [1.301, 7.795, 12.3], [3.953, 1.818, 8.383], [0.108, 10.17, 11.661], [2.821, 0.724, 5.875], [0.01, 5.45, 12.417], [9.991, 2.781, 5.715], [3.923, 3.86, 11.525], [9.069, 2.975, 8.184], [3.922, 4.623, 12.964], [6.768, 6.92, 7.435], [9.789, 1.638, 8.742], [0.836, 6.633, 6.695], [4.051, 10.434, 13.032], [7.237, 9.408, 7.189], [3.733, 1.479, 12.46], [10.366, 1.85, 10.234], [8.043, 8.338, 16.16], [3.229, 7.18, 5.621], [1.272, 0.677, 5.361], [8.574, 1.436, 12.093], [6.103, 2.346, 11.573], [5.978, 8.621, 9.491], [8.807, 3.491, 17.985], [8.941, 5.229, 20.039], [6.093, 5.074, 16.266], [10.057, 5.289, 23.679], [2.0, 5.295, 23.718], [7.568, 3.547, 21.91], [10.139, 0.0, 19.6], [0.852, 0.039, 23.299], [3.777, 7.038, 18.242], [10.095, 3.538, 21.722], [2.001, 8.788, 23.718], [5.175, 0.036, 14.143], [4.802, 5.301, 23.66], [2.387, 8.706, 18.132], [3.433, 8.793, 22.184], [10.167, 3.542, 19.516], [9.053, 7.291, 14.904], [8.943, 6.992, 18.15], [4.803, 1.8, 23.662], [0.935, 8.882, 19.584], [10.094, 7.041, 21.722], [4.843, 7.045, 21.701], [8.963, 1.797, 20.079], [3.539, 1.54, 20.101], [8.685, 5.296, 22.206], [3.529, 8.525, 16.19], [8.685, 1.796, 22.206], [0.853, 7.041, 23.3], [7.57, 7.048, 21.91], [6.093, 0.049, 23.294], [4.802, 8.798, 23.658], [2.275, 2.112, 14.268], [0.854, 3.54, 23.301], [2.314, 0.041, 21.9], [4.842, 3.544, 21.705], [3.547, 0.074, 18.087], [6.19, 10.319, 17.883], [0.951, 5.207, 19.896], [6.095, 3.548, 23.293], [6.234, 7.14, 17.862], [3.729, 8.81, 20.012], [7.242, 5.298, 23.723], [0.889, 1.594, 19.198], [2.317, 3.544, 21.903], [10.058, 8.797, 23.678], [7.708, 8.729, 18.18], [3.717, 5.511, 20.211], [2.004, 1.79, 23.718], [6.28, 8.784, 19.841], [6.095, 7.048, 23.29], [3.125, 5.444, 16.44], [5.424, 5.19, 13.231], [5.163, 7.088, 19.681], [4.713, 6.702, 16.356], [2.918, 1.667, 16.104], [3.434, 1.793, 22.186], [7.245, 1.8, 23.728], [7.566, 0.05, 21.912], [2.615, 1.98, 18.273], [7.242, 8.8, 23.724], [3.433, 5.296, 22.186], [4.966, 10.478, 19.616], [2.314, 7.044, 21.899], [8.684, 8.799, 22.204], [8.932, 8.754, 20.039], [6.041, 2.058, 16.443], [1.353, 3.73, 17.887], [4.841, 0.046, 21.705], [10.062, 1.79, 23.674], [10.093, 0.037, 21.719], [10.326, 6.982, 19.593], [2.574, 5.291, 18.609], [1.163, 9.627, 16.911], [3.838, 3.486, 14.144], [4.441, 9.544, 11.714], [9.656, 3.917, 13.723], [0.577, 7.069, 15.246], [1.618, 8.869, 15.076], [8.658, 6.004, 11.178], [7.522, 1.714, 18.102], [8.836, 10.483, 18.074], [1.259, 6.827, 18.01], [7.619, 5.311, 17.991], [9.931, 8.82, 13.787], [9.276, 5.245, 15.362], [7.446, 2.958, 13.915], [6.078, 4.906, 19.549], [0.926, 5.214, 16.121], [5.878, 3.484, 15.15], [6.01, 2.15, 19.608], [4.807, 0.216, 16.211], [3.936, 3.556, 18.719]]}, "structure_after_r2SCAN": {"cell_angstrom": [10.5, 10.5, 29.0], "elements": "Si O O O O O Si O O O O O Si Si O Si O O O Si O O O Si O Si Si Si O O Si Si O Si Si Si O O O Si Si O Si O O Si O O O O O Si O Si O O O O Si O Si O Si O O O O O O O O O O O O O O O Hf Hf O O O O O Hf Hf Hf Hf O O O O O O O Hf O Hf Hf O Hf O Hf Hf O O O O O Hf O O O O O O Hf O O O Hf O O Hf Hf O Hf O O Hf O Hf Hf O Hf O O O O O O Hf Hf O O O Lu O Lu Sc Lu O O Lu O O O O Lu Sc O Lu O", "tags": "11011111001111111000010010000111011000100000100000101010101000101110011111122212122121211121221121222221222111211212211212111112221221221112221111111111111111111111", "positions_angstrom": [[10.403, 8.49, 12.118], [5.501, 7.154, 14.46], [5.498, 1.942, 7.841], [7.764, 6.331, 13.169], [9.418, 7.601, 11.252], [3.707, 7.42, 10.17], [2.454, 6.708, 9.472], [1.064, 3.305, 14.698], [8.62, 5.064, 6.741], [3.021, 6.167, 8.047], [2.553, 10.146, 13.665], [8.363, 3.761, 11.686], [5.002, 8.198, 10.712], [4.494, 2.207, 11.284], [5.828, 7.252, 11.734], [5.264, 3.105, 19.614], [2.711, 5.488, 12.995], [2.45, 4.68, 5.838], [6.457, 4.384, 8.07], [3.416, 8.642, 6.302], [3.221, 0.674, 7.481], [8.232, 5.81, 9.292], [1.993, 8.897, 7.098], [6.089, 3.212, 7.019], [0.466, 1.765, 12.834], [8.752, 9.887, 7.363], [2.376, 6.126, 6.533], [6.188, 8.374, 7.853], [5.011, 3.895, 6.015], [3.97, 1.538, 9.933], [1.446, 6.0, 12.065], [6.145, 6.524, 13.152], [9.232, 0.253, 6.064], [7.559, 2.434, 12.161], [10.159, 1.008, 11.637], [0.744, 7.982, 7.625], [3.233, 3.182, 7.834], [9.786, 8.64, 7.536], [1.163, 7.648, 9.156], [7.53, 5.58, 7.857], [8.826, 3.444, 6.642], [0.48, 1.343, 7.681], [0.002, 1.269, 6.122], [3.533, 9.895, 5.272], [1.868, 5.631, 10.534], [3.462, 3.5, 6.234], [7.404, 2.807, 6.171], [4.726, 8.61, 7.236], [8.807, 0.345, 8.683], [3.287, 2.171, 5.328], [1.349, 7.628, 12.26], [3.953, 1.818, 8.383], [0.136, 9.971, 11.499], [2.821, 0.724, 5.875], [0.04, 5.262, 12.416], [9.991, 2.781, 5.715], [3.9, 3.7, 11.427], [9.069, 2.975, 8.184], [3.938, 4.446, 12.871], [6.768, 6.92, 7.435], [9.789, 1.638, 8.742], [0.836, 6.633, 6.695], [4.007, 10.254, 12.902], [7.237, 9.408, 7.189], [3.693, 1.324, 12.402], [10.408, 1.785, 10.222], [8.087, 8.014, 15.937], [3.229, 7.18, 5.621], [1.272, 0.677, 5.361], [8.543, 1.148, 11.922], [6.086, 2.16, 11.512], [5.983, 8.579, 9.474], [8.904, 3.037, 17.71], [9.029, 4.779, 19.762], [6.113, 4.667, 16.041], [10.143, 4.817, 23.422], [2.086, 4.823, 23.461], [7.654, 3.075, 21.653], [10.255, -0.464, 19.335], [0.938, -0.433, 23.042], [3.865, 6.589, 18.039], [10.18, 3.066, 21.464], [2.087, 8.316, 23.461], [5.181, -0.177, 13.958], [4.888, 4.829, 23.403], [2.484, 8.278, 17.973], [3.518, 8.321, 21.926], [10.255, 3.087, 19.26], [9.1, 7.009, 14.692], [9.047, 6.556, 17.868], [4.889, 1.328, 23.404], [1.03, 8.407, 19.417], [10.18, 6.569, 21.465], [4.929, 6.573, 21.444], [9.032, 1.334, 19.814], [3.613, 1.088, 19.86], [8.771, 4.824, 21.949], [3.507, 8.115, 15.999], [8.771, 1.324, 21.948], [0.938, 6.569, 23.043], [7.656, 6.576, 21.653], [6.179, -0.423, 23.036], [4.888, 8.326, 23.4], [2.301, 1.888, 14.152], [0.94, 3.068, 23.043], [2.4, -0.431, 21.643], [4.928, 3.072, 21.448], [3.652, -0.354, 17.861], [6.292, 9.87, 17.657], [1.048, 4.764, 19.674], [6.181, 3.076, 23.036], [6.328, 6.709, 17.619], [3.815, 8.365, 19.762], [7.328, 4.826, 23.466], [0.964, 1.159, 19.013], [2.403, 3.072, 21.646], [10.143, 8.325, 23.42], [7.792, 8.296, 17.968], [3.845, 5.015, 19.96], [2.09, 1.318, 23.461], [6.362, 8.33, 19.622], [6.181, 6.576, 23.033], [3.162, 5.061, 16.229], [5.438, 5.025, 13.049], [5.279, 6.618, 19.441], [4.758, 6.301, 16.164], [3.001, 1.328, 15.919], [3.52, 1.321, 21.929], [7.331, 1.328, 23.471], [7.652, -0.422, 21.654], [2.67, 1.532, 18.058], [7.328, 8.328, 23.467], [3.519, 4.824, 21.928], [5.068, 10.04, 19.384], [2.4, 6.572, 21.641], [8.77, 8.327, 21.947], [9.016, 8.289, 19.781], [6.124, 1.643, 16.267], [1.414, 3.285, 17.685], [4.927, -0.426, 21.447], [10.148, 1.318, 23.417], [10.179, -0.435, 21.462], [10.395, 6.527, 19.355], [2.66, 4.828, 18.394], [1.224, 9.347, 16.868], [3.875, 3.28, 14.019], [4.392, 9.443, 11.564], [9.683, 3.63, 13.622], [0.607, 6.814, 15.074], [1.597, 8.648, 14.962], [8.71, 5.791, 11.144], [7.633, 1.262, 17.889], [8.931, 10.029, 17.834], [1.346, 6.403, 17.802], [7.731, 4.87, 17.659], [9.96, 8.647, 13.68], [9.277, 4.975, 15.257], [7.502, 2.694, 13.78], [6.181, 4.429, 19.254], [0.929, 4.985, 16.002], [5.879, 3.061, 14.989], [6.076, 1.684, 19.366], [4.894, -0.18, 16.028], [4.015, 3.092, 18.467]]}, "run_times": ["melt and quench of 2 cells with the learned potential PET-MAD, 64 runs (164 atoms): 2,024 to 5,140 s each on 4 vCPUs (AMD EPYC, Intel Xeon).", "r²SCAN relaxation, 128 runs (164 atoms): 130 to 1,020 s each on 16 vCPUs (AMD EPYC, Intel Xeon).", "HSE06 single point, 4 runs (164 atoms): 425 to 596 s each on 16 vCPUs (AMD EPYC)."]}